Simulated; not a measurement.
{"formula": "Nb5Ru6Zn", "space_group": "Cmmm", "property": "relaxed structure and formation energy", "method": {"name": "r²SCAN", "program": "dft", "known_error": "On alloys and other crystals with few anions or none in our tests, it missed measured formation enthalpies by 0.05 eV per atom and volumes by 1.5% on average. Its competing phases and elements may have used any of our builds. Put on one zero, their energies agreed within 0.13 meV per atom in nine of ten, but about one magnetic run in fifty ended in another state."}, "notes": ["A learned potential took the relaxation's first steps, and DFT finished it. No distortion of lower symmetry was looked for, except any that an order of spins or orbitals brings, so the crystal may be unstable against one.", "The hull is built from a list of measured and predicted phases of these elements, in the same method. Most of those were relaxed by a learned potential and then loosely by DFT, which in a few left the potential's cell as it was.", "In our tests the cohesive energies of 22 transition metals missed by 0.4 eV per atom on average, and a compound carries its elements' errors in proportion.", "The states at the Fermi level are averaged over about 0.1 eV.", "A label such as Nb1 counts that element's sites, in the structure's order.", "The formation energy is relative to bcc Nb, hcp Ru and hcp Zn.", "Our list of phases has no other structure of this formula, so none was compared."], "structure": {"cell": {"a": 4.37, "b": 13.122, "c": 6.415}, "sites": [["Nb", "2a", 0, 0, 0], ["Nb", "4i", 0, 0.3323, 0], ["Nb", "4j", 0, 0.3403, 0.5], ["Ru", "4l", 0, 0.5, 0.2537], ["Ru", "8n", 0, 0.1682, 0.2608], ["Zn", "2d", 0, 0, 0.5]], "relaxed_in": "r²SCAN", "before_relaxation": {"source": "a calculated one from the Alexandria database", "space_group": "Cmmm", "cell": {"a": 4.373, "b": 13.137, "c": 6.57}, "sites": [["Nb", "2a", 0, 0, 0], ["Nb", "4i", 0, 0.3324, 0], ["Nb", "4j", 0, 0.3406, 0.5], ["Ru", "4l", 0, 0.5, 0.2522], ["Ru", "8n", 0, 0.1684, 0.2606], ["Zn", "2d", 0, 0, 0.5]]}}, "values": {"formation_energy_eV_per_atom": -0.311, "energy_above_hull_meV_per_atom": 34, "cohesive_energy_eV_per_atom": 6.26, "band_gap_eV": 0.0, "states_at_fermi_level_per_eV_per_atom": 0.86, "unenhanced_sommerfeld_coefficient_mJ_per_K2_per_mol_of_atoms": 2.04, "density_g_per_cm3": 10.26, "volume_Å3_per_atom": 15.33, "magnetic_order": "none", "dimensions_of_bonding": 3, "is_polar": false, "nearest_neighbours_Å": {"Nb–Ru": 2.62, "Ru–Zn": 2.69}, "neighbours": {"Nb1": "8 Ru (4 at 2.72 and 4 at 2.77 Å) and 4 Nb at 3.10 Å", "Nb2": "8 Ru (2 at 2.73, 2 at 2.74 and 4 at 2.75 Å) and 6 Nb (2 at 3.07, 2 at 3.10 and 2 at 3.21 Å)", "Nb3": "8 Ru (2 at 2.62, 4 at 2.67 and 2 at 2.73 Å), 2 Zn at 3.03 Å and 4 Nb (2 at 3.21 and 2 at 3.22 Å)", "Ru1": "6 Nb (2 at 2.62, 2 at 2.72 and 2 at 2.74 Å), 2 Zn at 2.70 Å and 5 Ru (4 at 3.11 and 1 at 3.16 Å)", "Ru2": "7 Nb at 2.67 to 2.77 Å, 1 Zn at 2.69 Å and 5 Ru (2 at 3.06, 1 at 3.07 and 2 at 3.11 Å)", "Zn": "8 Ru (4 at 2.69 and 4 at 2.70 Å) and 4 Nb at 3.03 Å"}, "lowest_mixture_of_other_formulas": [{"formula": "Nb3Ru4Zn", "space_group": "I4/mmm", "share_of_atoms": 0.667, "formation_energy_eV_per_atom": -0.362, "structure_is_by_analogy": true}, {"formula": "NbRu", "space_group": "Immm", "share_of_atoms": 0.333, "formation_energy_eV_per_atom": -0.309, "structure_is_by_analogy": true}], "energy_above_that_mixture_meV_per_atom": 34}, "notes_on_the_results": {"notes": ["No lower state came from starting with parallel or opposed spins. The first, coarse run had moments, which died in the relaxation."]}, "run_times": {"relaxation_and_ground_state": ["The learned potential PET-MAD, first guess at the structure, which DFT may not use (12 atoms): 14 s on 4 vCPUs (AMD EPYC).", "r²SCAN single point, 17 runs (12 atoms): from 13 s (200 k-points, light settings) to 49 s (200 k-points, spin-polarised, light settings) on 4 vCPUs (AMD EPYC), summing to 8.7 min.", "r²SCAN single point, 4 runs (spin-polarised, light settings): from 17 s (24 atoms, 96 k-points) to 22 s (12 atoms, 200 k-points) on 16 vCPUs (AMD EPYC), summing to 77 s.", "r²SCAN relaxation, 3 runs (12 atoms): from 19 s (480 k-points, 5 steps) to 42 s (192 k-points, spin-polarised, 9 steps) on 16 vCPUs (AMD EPYC), summing to 1.7 min.", "r²SCAN single point with band energies (12 atoms, 240 k-points, bands at 214 k-points): 13 s on 16 vCPUs (AMD EPYC).", "Together these used 86 vCPU-minutes."]}}